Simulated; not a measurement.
{"formula": "C18H12F4MnN2O6", "space_group": "P-1", "property": "surface energy and band edges", "of": {"face": "(1 -1 0)", "terminations": ["H (out of CH), with N at 0.17 Å, C (out of CF) at 0.34 Å, H at 0.48 Å, C at 0.62 Å, C at 0.92 Å, H at 1.01 Å, C (out of CO2) at 1.23 Å, C at 1.39 Å, half a plane of H at 1.56 Å and 2 H at 1.85 Å beneath it as cut", "half a plane of H, with H at 0.11 Å, 2 O (out of CO2) at 0.35 Å, F (out of CF) at 1.28 Å, C (out of CH) at 1.51 Å and C at 1.81 Å beneath it as cut"]}, "method": {"name": "r²SCAN+rVV10 on a slab, with HSE06 for the band edges that are marked so", "program": "dft", "known_error": "Magnets with a gap are untested, and on ten faces of other crystals ionisation energies were on average 0.8 eV too low in r²SCAN and 0.4 eV off in HSE06, and up to 1.7 and 1.1 too low."}, "notes": ["The slab was started in the crystal's magnetic order, and no other was tried at the face.", "Layers, chains or molecules can stay where the learned potential left them, with forces under the limit, so the outer atoms' moves are unsure.", "The moments are sizes, for each element's outermost atoms, however deep those lie. Each is within a sphere whose radius is about 0.4 of its atom's shortest bond, so a change in that bond at the face changes the value by that alone.", "The cut isn't flat, but goes round some atoms.", "The slab's two sides differ, so its energy and stress are their means, and any pair of numbers is in the order of the terminations.", "The slab's atoms weren't shaken in DFT, so any distortion that orders the orbitals at the face may have been missed. In our tests with a U on six faces whose ions have a choice of orbitals, shaking lowered two surface energies, by 12 and 23%.", "The slab is bare and stoichiometric. A learned potential (PET-OMat) chose its cut and starting positions, from which r²SCAN+rVV10 relaxed it, with its middle held. A reconstruction may have been missed.", "The remaining notes are on the crystal's structure and ground state.", "Without a U, the gap in r²SCAN+rVV10 of a compound with moments on an open d shell can be several times too narrow.", "r²SCAN+rVV10 can choose the wrong magnetic order, or give one to a crystal that really has none."], "caution": "Some of these results are doubtful; see the notes after them.", "structure": {"cell": {"a": 6.893, "b": 7.869, "c": 8.135, "alpha": 93.4, "beta": 109.57, "gamma": 87.85}, "sites": [["N", "2i", 0.0023, 0.1905, 0.8024], ["H", "2i", 0.128, 0.7692, 0.6283], ["H", "2i", 0.1245, 0.3757, 0.9958], ["H", "2i", 0.1276, 0.5972, 0.8002], ["H", "2i", 0.1264, 0.9723, 0.412], ["H", "2i", 0.3428, 0.868, 0.9012], ["H", "2i", 0.3866, 0.9336, 0.0928], ["Mn", "1a", 0, 0, 0], ["C", "2i", 0.0009, 0.436, 0.5632], ["C", "2i", 0.0695, 0.7289, 0.4917], ["C", "2i", 0.0677, 0.8454, 0.3702], ["C", "2i", 0.0703, 0.3484, 0.8561], ["C", "2i", 0.0717, 0.4731, 0.7437], ["C", "2i", 0.3676, 0.1977, 0.267], ["C", "2i", 0.4343, 0.3548, 0.3871], ["C", "2i", 0.4616, 0.3518, 0.5635], ["C", "2i", 0.4738, 0.5056, 0.3254], ["O", "2i", 0.1779, 0.1673, 0.2147], ["O", "2i", 0.285, 0.8703, 0.9959], ["O", "2i", 0.5049, 0.1115, 0.2307], ["F", "2i", 0.4258, 0.2083, 0.6282], ["F", "2i", 0.4511, 0.5137, 0.1561]], "relaxed_in": "r²SCAN+rVV10", "starting_structure": "a measured one from the Crystallography Open Database", "slab": {"atoms": 215, "thickness_A": 24.8, "surface_cell": {"a": 8.14, "b": 10.65, "gamma": 74.9}}}, "values": {"mean_surface_energy_J_per_m2": 0.22, "ionisation_energy_eV": [5.09, 4.95], "electron_affinity_eV": [3.83, 3.69], "ionisation_energy_hse06_eV": [6.34, 6.19], "electron_affinity_hse06_eV": [3.51, 3.36], "mean_tensile_surface_stress_averaged_over_directions_N_per_m": 0.2, "outer_atoms_move_out_from_slab_middle_A": [{"H": -0.25}, {"H": 0.04}], "moment_within_spheres_of_topmost_atoms_μB": [{"Mn": 4.21}, {"Mn": 4.13}], "their_moment_within_spheres_in_the_crystal_μB": [{"Mn": 4.23}, {"Mn": 4.23}]}, "ground_state": {"method": "r²SCAN+rVV10", "program": "dft", "energy_above_hull_meV_per_atom": 283, "magnetic_order": "ferromagnetic", "kind_of_order_is_decided_in_this_method": false}, "notes_on_the_results": {"notes": ["Relaxing moves H atoms by up to 2.5 Å, so the values are of a face that has rearranged, and may no longer end as it was cut.", "The cut breaks 1.2 N–Mn (2.27 Å) bonds per nm², besides 2.4 H···O (1.75 Å) hydrogen bonds, for the two new faces together.", "The remaining notes are on the crystal's structure and ground state.", "Its volume ends 10% smaller than in the measured structure from which it began. The calculation leaves out thermal and zero-point expansion.", "The magnetic order is undecided, since the lowest states are too close to rank with confidence."]}, "run_times": {"this_property": ["The learned potential PET-OMat, first guess at the structure, which DFT may not use (43 atoms): 23 s on 4 vCPUs (AMD EPYC).", "The learned potential PET-OMat, screening and relaxations of candidate slabs, 5 runs: from 14 s (at most 96 atoms) to 12 min (at most 200 atoms, 10 faces) on 16 vCPUs, summing to 32 min.", "r²SCAN+rVV10 relaxation in a fixed cell, 5 runs (spin-polarised, cell with vacuum): from 3.6 min (172 atoms, 4 k-points, 12 steps) to 6.1 min (129 atoms, 4 k-points, 20 steps) on 16 vCPUs (AMD EPYC), summing to 26 min.", "r²SCAN+rVV10 single point, 12 runs (spin-polarised): from 7 s (43 atoms, 30 k-points) to 2.6 min (215 atoms, 6 k-points, cell with vacuum) on 16 vCPUs (AMD EPYC), summing to 13 min.", "r²SCAN+rVV10 single point with band energies, 3 runs (spin-polarised): from 14 s (43 atoms, 3×3×3 k-mesh, bands at 1 k-point) to 5.7 min (129 atoms, 9 k-points, bands at 20 k-points, cell with vacuum) on 16 vCPUs, summing to 11 min.", "HSE06 single point with band energies (43 atoms, 3×3×3 k-mesh, bands at 6 k-points, spin-polarised): 2.8 min on 16 vCPUs (AMD EPYC).", "HSE06 single point, 2 runs (4 k-points, spin-polarised, cell with vacuum): 2.2 min (86 atoms) and 3.1 min (129 atoms) on 16 vCPUs (AMD EPYC).", "Together these used 24 vCPU-hours.", "These runs were for 3 cuts of its faces together."]}}